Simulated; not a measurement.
{"formula": "Zr3Cu2Al4", "space_group": "C2/m", "property": "relaxed structure and formation energy", "method": {"name": "r²SCAN", "program": "dft", "known_error": "On alloys and other crystals with few anions or none in our tests, it missed measured formation enthalpies by 0.05 eV per atom and volumes by 1.5% on average. Its competing phases and elements may have used any of our builds. Put on one zero, their energies agreed within 0.13 meV per atom in nine of ten, but about one magnetic run in fifty ended in another state."}, "notes": ["The hull is built from a list of measured and predicted phases of these elements, in the same method. Most of those were relaxed by a learned potential and then loosely by DFT, which in a few left the potential's cell as it was.", "In our tests the cohesive energies of 22 transition metals missed by 0.4 eV per atom on average, and a compound carries its elements' errors in proportion.", "The states at the Fermi level are averaged over about 0.1 eV.", "A label such as Zr1 counts that element's sites, in the structure's order.", "The formation energy is relative to ω-Zr (lower in r²SCAN than its usual form), fcc Cu and fcc Al.", "Our list of phases has no other structure of this formula, so none was compared."], "values": {"formation_energy_eV_per_atom": -0.484, "energy_above_hull_meV_per_atom": 54, "cohesive_energy_eV_per_atom": 4.84, "band_gap_eV": 0.0, "states_at_fermi_level_per_eV_per_atom": 0.45, "unenhanced_sommerfeld_coefficient_mJ_per_K2_per_mol_of_atoms": 1.07, "density_g_per_cm3": 5.46, "volume_Å3_per_atom": 17.2, "magnetic_order": "none", "dimensions_of_bonding": 3, "is_polar": false, "nearest_neighbours_Å": {"Cu–Al": 2.41, "Zr–Al": 2.91}, "neighbours": {"Zr1": "8 Al (4 at 2.93, 2 at 2.97 and 2 at 3.01 Å), 4 Cu at 3.05 Å and 2 Zr at 3.26 Å", "Zr2": "8 Al at 2.91 to 2.99 Å, 4 Cu (1 at 2.91, 1 at 2.95 and 2 at 2.96 Å) and 2 Zr at 3.15 and 3.26 Å", "Cu": "4 Al (1 at 2.41, 2 at 2.45 and 1 at 2.96 Å) and 6 Zr at 2.91 to 3.05 Å", "Al1": "3 Cu (2 at 2.45 and 1 at 2.96 Å), 1 Al at 2.62 Å and 6 Zr at 2.94 to 2.99 Å", "Al2": "1 Cu at 2.41 Å, 2 Al at 2.57 Å and 6 Zr at 2.91 to 3.01 Å"}, "shortest_distances_of_other_pairs_Å": {"Cu–Cu": 3.84}, "lowest_mixture_of_other_formulas": [{"formula": "Zr2CuAl3", "space_group": "R-3m", "share_of_atoms": 0.667, "formation_energy_eV_per_atom": -0.569, "structure_is_by_analogy": true}, {"formula": "ZrCuAl", "space_group": "P-62m", "share_of_atoms": 0.333, "formation_energy_eV_per_atom": -0.475, "structure_is_from": "Alexandria"}], "energy_above_that_mixture_meV_per_atom": 54}, "structure": {"cell": {"a": 9.818, "b": 4.312, "c": 8.108, "beta": 115.61}, "sites": [["Zr", "2a", 0, 0, 0], ["Zr", "4i", 0.3422, 0, 0.3275], ["Cu", "4i", 0.3743, 0, 0.7062], ["Al", "4i", 0.0704, 0, 0.3946], ["Al", "4i", 0.2809, 0, 0.937]], "relaxed_in": "r²SCAN", "before_relaxation": {"source": "a calculated one from the Alexandria database", "space_group": "C2/m", "cell": {"a": 9.862, "b": 4.342, "c": 8.158, "beta": 115.88}, "sites": [["Zr", "2a", 0, 0, 0], ["Zr", "4i", 0.342, 0, 0.3272], ["Cu", "4i", 0.3741, 0, 0.7059], ["Al", "4i", 0.0701, 0, 0.3948], ["Al", "4i", 0.2814, 0, 0.9378]]}}, "notes_on_the_results": {"notes": ["DFT reaches this structure both by itself and after a learned potential has taken the relaxation's first steps. No distortion of lower symmetry was looked for, except any that an order of spins or orbitals brings, so the crystal may be unstable against one.", "No lower state came from starting with parallel or opposed spins."]}, "run_times": {"relaxation_and_ground_state": ["The learned potential PET-MAD, first guess at the structure, which DFT may not use (9 atoms): 18 s on 4 vCPUs (AMD EPYC).", "r²SCAN single point, 4 runs (9 atoms): from 11 s (240 k-points, light settings) to 14 s (72 k-points, spin-polarised) on 4 vCPUs (AMD EPYC), summing to 49 s.", "r²SCAN single point, 9 runs: from 6 s (9 atoms, 240 k-points, spin-polarised, light settings) to 16 s (18 atoms, 120 k-points, spin-polarised, light settings) on 16 vCPUs (AMD EPYC), summing to 92 s.", "r²SCAN relaxation, 2 runs (9 atoms): 6 s (100 k-points, 4 steps) and 11 s (240 k-points, 7 steps) on 16 vCPUs (AMD EPYC).", "r²SCAN single point with band energies (9 atoms, 288 k-points, bands at 414 k-points): 12 s on 16 vCPUs (AMD EPYC).", "Together these used 37 vCPU-minutes."]}}